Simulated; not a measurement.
{"step": "CHNH2* → CNH2* + H*", "face": "C49-TiSi₂(021)", "about": "Part of a network of reactions for the thermal atomic layer deposition of TiSi2 on itself. The slab was cut from the crystal at rev-vdW-DF2's lattice (a = 3.537, b = 13.585, c = 3.572 Å), and is 8.6 Å thick, with its lowest 56% of atoms held and Si outermost. In rev-vdW-DF2 it had the lowest surface energy, by only 0.1%, of 34 endings of 9 low-index faces that aren't polar, each in its smallest cell, at chemical potentials midway between those of the film's equilibria with its two neighbouring solids. In rev-vdW-DF2's tests of this slab with Cl, CO and an adatom, a finer k-mesh than the energies' moved an energy of adsorption by up to 0.010 eV (0.7%), a wider cell (where the site was the same) by 0.01 eV (0.8%), and more held layers by 0.04 eV (3.3%), where the percentages are of those energies' mean size. By rev-vdW-DF2's static energies this ending would take up more Si even at the film's Si-poor limit, so a lone fragment here binds to a face that would probably be partly covered. The solid TiSi2 of a cycle's reactions is the usual form, against which this one's static energy is -0.015 eV an atom in rev-vdW-DF2. The film is taken to be this form of the crystal, though it may grow in another, or be amorphous.", "method": "Plane-wave PAW DFT in our DFT code. rev-vdW-DF2 made the structures and vibrations, from starts that learned potentials proposed, and r²SCAN+rVV10, optB88-vdW and RPBE are single points on those structures. optB88-vdW is close kin to rev-vdW-DF2, so their agreement shows little, and RPBE has no dispersion, so it binds large fragments too weakly. A star marks what is adsorbed. Each fragment is alone in its cell on a clean face, where a film that grows is crowded and rough. Energies are electronic, with no zero-point energy unless they say so. The slab is Ti30Si60, with its lowest 50 atoms held, in a cell of 1.36 nm² by 25 Å, with a dipole correction. Its k-mesh is 2×2 shifted for structures and 3×3 for energies, which are extrapolated from a Gaussian smearing of 0.2 eV. Each energy had a search for lower electronic states. rev-vdW-DF2's also tested for a magnet, and the other methods have spin only where it found one. Wavenumbers are with the slab held still, so by the reduced mass the stretch of a bond to one of its atoms is too low, by up to about half where that atom is much the lighter. Reactants and products are each at their lowest found, and apart, from runs that aren't among those timed here. Atoms count as bonded within 1.22 times the sum of their covalent radii plus 0.1 Å, and hollows of different stacking aren't told apart.", "search": "The learned potential PET-MAD began 18 scans and 40 guesses with the bonds half made, and refined the lowest, which it also tried at 24 other places. Another learned potential climbed from 32 copies of the lowest tops. DFT tried 2 of the lowest paths, and a lower one may exist. Moves between sites and conformers are taken to be faster than the step. One calculator jumped between all these structures, which is the likely cause of any warning on its trajectory's energy.", "known_errors": ["Against 15 barriers of small molecules on Ru, Rh, Ir and NiAl, derived from measurements (three are those of functionals that match molecular beams, one of them RPBE), the mean absolute error was 0.41 eV (46% of the mean size) in rev-vdW-DF2, 0.50 (55%) in r²SCAN+rVV10, 0.35 (39%) in optB88-vdW and 0.16 (18%) in RPBE. On average rev-vdW-DF2 put the 7 from the gas 0.56 eV (77%) too low, the 5 splittings on the surface 0.29 eV (31%) too low and the 3 recombinations 0.28 eV (22%) too high. In rev-vdW-DF2, 29 differences between them of over 0.2 eV (0.87 on average) were 58% off, and 86% had the right sign. So rev-vdW-DF2 missed our pass mark (0.2 eV and 25%, with differences under 50% off and 85% right in sign). RPBE met it. Trends between faces are barely tested. No measured case had a halogen, a precursor or a large ligand, or was on Mo or a silicide.", "A random 162 steps were searched again on PET-MAD alone, about three times as hard and from another seed. In rev-vdW-DF2 its top was over 0.1 eV lower (about 14% of a typical barrier) in 24, and that much higher in 11. Only 10 of the lower ones were converged saddles that lead to the products, and those were at most 0.5 eV lower.", "As a test of the program alone, VASP made r²SCAN+rVV10 single points on the same structures for 1099 steps of smaller fragments without spin. Its barriers differed from our DFT code's by a mean 0.004 eV (0.6% of their mean size), and by at most 0.03."], "outcome": "The top is a saddle that was converged on DFT's forces, with a negative curvature along its mode. DFT relaxations from its two sides gave the structures before and after it. Those could stop at 0.05 eV/Å, so either may be a shelf and no true minimum.", "top_above_the_reactants_eV": {"rev-vdW-DF2": 0.85, "r²SCAN+rVV10": 0.96, "optB88-vdW": 0.9, "RPBE": 0.95, "range": "0.11 eV, 12% of their mean size (0.11 eV without RPBE)"}, "reaction_energy_eV": {"rev-vdW-DF2": 0.16, "r²SCAN+rVV10": 0.08, "optB88-vdW": 0.17, "RPBE": 0.16, "range": "0.09 eV, 63% of their mean size (0.09 eV without RPBE)", "signs": "agree"}, "rates": {"about": "By transition-state theory, at kT/h over the highest in free energy of the top and the two sides, with no tunnelling, diffusion or count of equivalent paths. Where two fragments meet, a constant is per site, and is to be multiplied by both coverages. The adsorbate's atoms vibrate harmonically on a rigid slab, with imaginary modes and those under 50 cm⁻¹ raised to that, which understates the entropy of what is loosely bound.", "°C": [200, 300, 400], "forward": {"rev-vdW-DF2_zero_point_change_to_the_top_eV": -0.17, "rev-vdW-DF2_prefactor_over_the_top_at_300_°C_per_s": "7.1e+12", "log10_rate_constant_per_s": {"rev-vdW-DF2": [5.6, 6.9, 7.8], "r²SCAN+rVV10": [4.3, 5.9, 7.0], "optB88-vdW": [5.0, 6.4, 7.4], "RPBE": [4.4, 6.0, 7.0], "range": [1.3, 1.0, 0.8], "range_without_RPBE": [1.3, 1.0, 0.8]}}, "backward": {"rev-vdW-DF2_zero_point_change_to_the_top_eV": -0.03, "rev-vdW-DF2_prefactor_over_the_top_at_300_°C_per_s": "6.6e+12", "log10_rate_constant_per_s": {"rev-vdW-DF2": [5.8, 7.1, 8.0], "r²SCAN+rVV10": [3.7, 5.4, 6.5], "optB88-vdW": [5.4, 6.7, 7.6], "RPBE": [4.7, 6.1, 7.2], "range": [2.1, 1.7, 1.5], "range_without_RPBE": [2.1, 1.7, 1.5]}}}, "in_rev-vdW-DF2": {"apart": {"CHNH2*": "C to 1 Si and 1 Ti; N to 1 Ti", "CNH2*": "C to 2 Si and 2 Ti; N to 1 Si", "H*": "H to 1 Si"}, "along_the_path": {"before": {"eV_against_the_top_on_the_structures_mesh": -0.63, "parting_C1–H2_Å": 1.11, "bonded": "C to 1 Si and 2 Ti; N to 1 Ti"}, "top": {"eV_against_the_top_on_the_structures_mesh": 0.0, "parting_C1–H2_Å": 1.58, "bonded": "C to 1 Si and 2 Ti; H to 1 Si and 1 Ti; N to 1 Ti"}, "after": {"eV_against_the_top_on_the_structures_mesh": -0.35, "parting_C1–H2_Å": 2.5, "bonded": "C to 1 Si and 2 Ti; H to 1 Si; N to 1 Ti"}}, "at_the_top": {"bonds_to_the_slab_Å": {"C1–Si(s)": [1.86], "C1–Ti(s)": [2.13, 2.28], "H2–Ti(s)": [1.86], "H2–Si(s)": [1.9], "N3–Ti(s)": [2.32]}, "own_bonds_Å": {"C1–N3": 1.4, "N3–H4": 1.03, "N3–H5": 1.02}, "bader_charge_e": -1.29, "bader_charges_e": {"C1": -0.78, "H2": -0.17, "N3": -1.11, "H4": 0.39, "H5": 0.4}, "work_function_eV": {"clean": 4.95, "with_it": 4.46}, "d_band_centre_of_the_bonded_atoms_when_clean_eV": 1.01, "largest_move_of_a_slab_atom_Å": 0.37, "wavenumbers_cm-1": "1051i 200 246 354 388 530 565 716 758 1124 1187 1485 1562 3293 3408", "structure_Å": "C1 0.00 0.00 0.49; H2 -0.02 -1.58 0.49; N3 -1.14 0.26 1.26; H4 -1.71 -0.54 1.56; H5 -1.08 0.99 1.97; Ti(s) 0.98 -1.15 -1.01; Ti(s) -1.49 1.00 -0.91; Si(s) 1.18 1.39 0.11; Si(s) -0.66 -3.16 -0.35"}}, "run_times": ["a search for a fragment's poses with the learned potential PET-MAD (95 atoms): 235 s on 16 vCPUs (Intel Xeon).", "a search for a step's saddles with the learned potential PET-MAD (95 atoms): 729 s on 16 vCPUs (Intel Xeon).", "rev-vdW-DF2 search for a saddle and its ends in our DFT code, with the learned potential PET-MAD choosing the steps (95 atoms): 417 s on 16 vCPUs (AMD EPYC).", "rev-vdW-DF2 relaxation of a slab in our DFT code (90 atoms): 52 s on 16 vCPUs (Intel Xeon).", "rev-vdW-DF2 single point on a slab in our DFT code, with a search for lower electronic states, 3 runs (90 to 95 atoms): 31 to 360 s each on 16 vCPUs (AMD EPYC, Intel Xeon).", "r²SCAN+rVV10 single point on a slab in our DFT code, with a search for lower electronic states, 2 runs (90 to 95 atoms): 119 to 411 s each on 16 vCPUs (AMD EPYC, Intel Xeon).", "optB88-vdW single point on a slab in our DFT code, with a search for lower electronic states, 2 runs (90 to 95 atoms): 33 to 81 s each on 16 vCPUs (AMD EPYC, Intel Xeon).", "RPBE single point on a slab in our DFT code, with a search for lower electronic states, 2 runs (90 to 95 atoms): 42 to 44 s each on 16 vCPUs (AMD EPYC, Intel Xeon).", "searches for saddles and their ends with a learned potential, and not DFT (95 atoms): 9 s on one shared H100.", "rev-vdW-DF2 force constants of an adsorbate by finite differences in our DFT code (95 atoms): 707 s on 16 vCPUs (Intel Xeon)."]}